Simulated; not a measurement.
{"formula": "Sr2Cu3O4Br2", "space_group": "I4/mmm", "property": "phonon spectrum", "method": {"name": "harmonic phonons by finite displacements in r²SCAN", "program": "The DFT code for the forces and phonopy 4.13 for the interpolation, with our own scripts for the force constants and sums", "known_error": "In our tests of r²SCAN on magnetic insulators, mostly with a U, the highest optical frequency at Γ, without any longitudinal shift, was typically 1% from the measured one and at worst 35% (17 crystals), and the entropy, which lacks the spins' part, up to 22% too low (4)."}, "notes": ["The force constants are from frozen waves at 5 distinct wavevectors, on a superlattice that is at least 10 Å across. The softest waves were calculated again with more k-points.", "Its magnetic state has less symmetry than its space group, as has any distortion that comes with it, which can split modes, and where it makes two kinds of one named point, the softer is listed.", "The sums over the modes are given whether or not the crystal survives to each temperature, and leave out anharmonicity, thermal expansion and the spins' part.", "The forces are those of its calculated ferrimagnetic order at 0 K.", "An instability between the calculated wavevectors could be missed, as could a weak one to a uniform strain.", "The Debye temperature is that of a Debye spectrum with the same mean frequency, and can lie far from the usual one, which rests on the sound waves.", "The dispersion's lines are in the reciprocal axes of the conventional cell, and run from Γ up to the wave that doubles the primitive cell. A point with * is interpolated, which is least sure for the lowest branches, and can make a real mode imaginary. The moments make some equivalent directions unlike. Each line is only one of those, and its indices don't say which. Without the LO–TO splitting, its longitudinal modes may be too low at ζ = 0, and any interpolated point is less sure.", "Wavevectors q are in the reciprocal axes of the conventional cell.", "The remaining notes are on the crystal's structure and ground state.", "r²SCAN can choose the wrong magnetic order, or give one to a crystal that really has none."], "caution": "Some of these results are doubtful; see the notes after them.", "values": {"has_imaginary_modes": false, "highest_frequency_cm-1": 601, "optical_frequencies_at_gamma_cm-1": [80, 83, 83, 91, 91, 94, 112, 131, 131, 133, 139, 140, 152, 179, 181, 181, 212, 224, 241, 295, 303, 308, 318, 421, 476, 480, 545, 572, 580, 581], "frequencies_at_zone_boundary_cm-1": {"q = (0, 0, 1)": [37, 37, 58, 58, 60, 80, 89, 107, 108, 111, 127, 127, 141, 141, 145, 150, 169, 182, 182, 212, 224, 241, 295, 303, 317, 353, 421, 476, 480, 536, 574, 580, 581], "q = (1/2, 0, 1/2)": [56, 62, 74, 77, 80, 92, 103, 106, 107, 110, 123, 129, 134, 139, 148, 154, 185, 209, 221, 227, 246, 247, 252, 264, 275, 370, 434, 479, 493, 518, 546, 597, 599], "q = (1/2, 1/2, 0)": [58, 73, 75, 77, 77, 82, 85, 90, 114, 126, 127, 139, 142, 150, 151, 182, 183, 199, 218, 227, 234, 242, 247, 287, 295, 459, 474, 478, 499, 526, 533, 560, 563]}, "dispersion_cm-1": {"(ζ, 0, 0)": {"ζ = 0": [0, 0, 0, 80, 83, 83, 91, 91, 94, 112, 131, 131, 133, 139, 140, 152, 179, 181, 181, 212, 224, 241, 295, 303, 308, 318, 421, 476, 480, 545, 572, 580, 581], "ζ = 1/2*": [49, 68, 75, 79, 81, 88, 102, 106, 109, 109, 123, 129, 134, 139, 148, 152, 184, 210, 215, 221, 240, 241, 259, 280, 286, 372, 442, 481, 494, 515, 545, 594, 601], "ζ = 1": [37, 37, 58, 58, 60, 80, 89, 107, 108, 111, 127, 127, 141, 141, 145, 150, 169, 182, 182, 212, 224, 241, 295, 303, 317, 353, 421, 476, 480, 536, 574, 580, 581]}, "(ζ, ζ, 0)": {"ζ = 0": [0, 0, 0, 80, 83, 83, 91, 91, 94, 112, 131, 131, 133, 139, 140, 152, 179, 181, 181, 212, 224, 241, 295, 303, 308, 318, 421, 476, 480, 545, 572, 580, 581], "ζ = 1/4*": [39, 58, 70, 81, 87, 90, 95, 105, 114, 115, 116, 135, 141, 145, 148, 151, 175, 204, 213, 213, 221, 242, 261, 285, 305, 362, 450, 479, 485, 541, 556, 569, 590], "ζ = 1/2": [58, 73, 75, 77, 77, 82, 85, 90, 114, 126, 127, 139, 142, 150, 151, 182, 183, 199, 218, 227, 234, 242, 247, 287, 295, 459, 474, 478, 499, 526, 533, 560, 563]}, "(0, 0, ζ)": {"ζ = 0": [0, 0, 0, 80, 83, 83, 91, 91, 94, 112, 131, 131, 133, 139, 140, 152, 179, 181, 181, 212, 224, 241, 295, 303, 308, 318, 421, 476, 480, 545, 572, 580, 581], "ζ = 1/2*": [23, 23, 39, 70, 70, 80, 94, 101, 101, 111, 129, 129, 140, 140, 140, 151, 172, 181, 181, 212, 224, 241, 295, 303, 317, 332, 421, 476, 480, 541, 573, 580, 581], "ζ = 1": [37, 37, 58, 58, 60, 80, 89, 107, 108, 111, 127, 127, 141, 141, 145, 150, 169, 182, 182, 212, 224, 241, 295, 303, 317, 353, 421, 476, 480, 536, 574, 580, 581]}}, "density_of_states": {"bin_width_cm-1": 40, "percent_of_modes": [1, 11, 18, 18, 5, 11, 6, 5, 1, 1, 1, 5, 5, 4, 7, 0]}, "mean_frequency_cm-1": 238, "mean_frequency_by_element_cm-1": {"Sr": 125, "Cu": 215, "O": 384, "Br": 93}, "debye_temperature_of_the_mean_frequency_K": 456, "widest_gap_cm-1": 0, "zero_point_energy_meV_per_atom": 44.2, "vibrational_free_energy_meV_per_atom": {"50 K": 44, "100 K": 40, "200 K": 24, "298 K": -3, "600 K": -123, "1000 K": -340}, "vibrational_entropy_J_per_K_mol_atoms": {"50 K": 3.4, "100 K": 10.1, "200 K": 21.4, "298 K": 29.5, "600 K": 45.7, "1000 K": 58.1}, "isochoric_heat_capacity_J_per_K_mol_atoms": {"50 K": 6.5, "100 K": 13.1, "200 K": 19.1, "298 K": 21.7, "600 K": 24.0, "1000 K": 24.6}, "isochoric_specific_heat_at_298_K_J_per_g_K": 0.404, "mean_on_site_force_constant_N_per_m": {"Sr": 91, "Cu": 229, "O": 163, "Br": 44}, "rms_displacement_along_one_axis_at_298_K_Å": {"Sr": 0.098, "Cu": 0.092, "O": 0.104, "Br": 0.121}, "rms_displacement_along_one_axis_at_0_K_Å": {"Sr": 0.042, "Cu": 0.042, "O": 0.061, "Br": 0.05}, "rms_displacement_by_axis_at_298_K_Å": {"Sr": {"c": 0.105, "perpendicular to c": 0.095}, "Cu": {"c": 0.131, "perpendicular to c": 0.065}, "O": {"c": 0.145, "perpendicular to c": 0.075}, "Br": {"c": 0.136, "perpendicular to c": 0.112}}}, "structure": {"cell": {"a": 5.47, "c": 13.479}, "sites": [["Sr", "4e", 0, 0, 0.3705], ["Cu", "2a", 0, 0, 0], ["Cu", "4c", 0, 0.5, 0], ["O", "8h", 0.251, 0.251, 0], ["Br", "4d", 0, 0.5, 0.25]], "relaxed_in": "r²SCAN", "starting_structure": "a measured one from the Crystallography Open Database"}, "ground_state": {"method": "r²SCAN", "program": "dft", "energy_above_hull_meV_per_atom": 10, "magnetic_order": "ferrimagnetic", "kind_of_order_is_decided_in_this_method": false}, "notes_on_the_results": {"notes": ["With so small a gap the electrons are smeared by 0.15 eV, as a metal's are, which can put some of them across it.", "The band gap in r²SCAN is too small for Born charges, so the LO–TO splitting is left out near Γ, and the top of each band of modes may be too low. So may the highest frequency, and any gap between the bands may be too wide or not be real.", "The zone's boundary is listed only where a wave doubles the cell. The softest mode there has 48% of its kinetic energy on Cu, 30% on Sr and 16% on O, and moves the atoms mostly perpendicular to c.", "The spectrum has no gap wider than 6 cm⁻¹.", "The remaining notes are on the crystal's structure and ground state.", "The magnetic order is undecided, since the lowest states are too close to rank with confidence.", "Without a U, the gap in r²SCAN of a compound with moments on an open d shell can be several times too narrow."]}, "run_times": {"this_property": ["r²SCAN single point, 63 runs (spin-polarised): from 15 s (11 atoms, 288 k-points) to 4.8 min (22 atoms, 480 k-points) on 16 vCPUs (AMD EPYC), summing to 88 min.", "phonopy, phonon spectrum and thermal properties from given force constants (11 atoms): 1 s on 4 vCPUs (AMD EPYC).", "phonopy, phonon density of states from given force constants (11 atoms): 1 s on 4 vCPUs (AMD EPYC).", "phonopy, phonon dispersion from given force constants (11 atoms): 1 s on 4 vCPUs (AMD EPYC).", "Together these used 23 vCPU-hours."]}}